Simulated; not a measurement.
{"formula": "SrMg11Ag", "space_group": "C2/m", "property": "surface energy and work function", "of": {"face": "(0 1 0)", "terminations": ["half a plane of Mg, with 2 Mg at 0.99 Å and 2 Mg at 2.10 Å beneath it as cut", "half a plane of Mg, with SrMgAg at 1.57 Å beneath it as cut"]}, "method": {"name": "r²SCAN on a slab", "program": "dft", "known_error": "In our r²SCAN tests, work functions were 0.2 eV too low on average and up to 0.7 (37 faces of 16 crystals), and five elements' mean surface energies within 21% of measurement; compounds' are untested."}, "notes": ["The surface stress is rough: in our test on one face of a metal, it went from 0.8 to 1.9 N/m with the mesh and the thickness.", "The cut leaves half of one plane on each side, and a face that ends in a whole plane can have very different values.", "The slab's two sides differ, so its energy and stress are their means, and any pair of numbers is in the order of the terminations.", "The slab is bare and stoichiometric. A learned potential (PET-OMat) chose its cut and starting positions, from which r²SCAN relaxed it, with its middle held. A reconstruction may have been missed, and no other thickness was tried."], "structure": {"cell": {"a": 5.783, "b": 14.665, "c": 7.82, "beta": 110.49}, "sites": [["Sr", "2a", 0, 0, 0], ["Mg", "2c", 0, 0, 0.5], ["Mg", "4e", 0.25, 0.25, 0], ["Mg", "8j", 0.1015, 0.3932, 0.2237], ["Mg", "8j", 0.1795, 0.1745, 0.3587], ["Ag", "2d", 0, 0.5, 0.5]], "relaxed_in": "r²SCAN", "starting_structure": "a calculated one from the Alexandria database", "slab": {"atoms": 52, "thickness_A": 14.7, "surface_cell": {"a": 7.82, "b": 11.47, "gamma": 109.2}}}, "values": {"mean_surface_energy_J_per_m2": 0.83, "work_function_eV": [3.6, 3.35], "mean_tensile_surface_stress_averaged_over_directions_N_per_m": 0.5, "outer_atoms_move_out_from_slab_middle_A": [{"Mg": -0.22}, {"Mg": -0.12}]}, "ground_state": {"method": "r²SCAN", "program": "dft", "energy_above_hull_meV_per_atom": 9, "magnetic_order": "none"}, "notes_on_the_results": {"notes": ["The cut breaks 23.6 Mg–Mg (2.99 to 3.36 Å), 14.2 Sr–Mg (3.65 to 3.94 Å) and 7.1 Mg–Ag (2.89 to 3.13 Å) bonds per nm², for the two new faces together.", "Another cut of this face gives 0.81 J/m², as the mean of its two sides.", "Another cut of this face gives 0.84 J/m²."]}, "run_times": {"this_property": ["The learned potential PET-OMat, first guess at the structure, which DFT may not use (13 atoms): 9 s on 4 vCPUs (AMD EPYC).", "The learned potential PET-OMat, screening and relaxations of candidate slabs, 3 runs (at most 112 atoms): from 60 s (1 face) to 4.7 min (13 faces) on 16 vCPUs (AMD EPYC), summing to 6.8 min.", "r²SCAN relaxation in a fixed cell, 7 runs (cell with vacuum): from 65 s (26 atoms, 49 k-points, 4 steps) to 3.4 min (52 atoms, 21 k-points, 5 steps) on 16 vCPUs (Intel Xeon), summing to 15 min.", "r²SCAN single point, 13 runs: from 61 s (13 atoms, 637 k-points) to 4.4 min (52 atoms, 35 k-points, cell with vacuum) on 16 vCPUs, summing to 25 min.", "Together these used 13 vCPU-hours.", "These runs were for 7 cuts of its faces together."]}}